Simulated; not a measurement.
{"material": "amorphous SiO₂/largely crystalline HfO₂ with an oxide layer of 50% La and 50% Zr", "family": "dipole layers between amorphous silica and largely crystalline hafnia", "design": {"dopant": "Zr", "codopant": "La", "share": 50}, "added_cations_1e14_per_cm2": {"La": 3.63, "Zr": 3.63}, "method": "Learned potentials made this structure. NEP89 quenched the two films, and PET-MAD relaxed them, and then, with every mass set to 25 u, melted the middle of the stack at 5000 K, held it at 3200 K for 4.5 ps, cooled it to 1400 K in 9 ps and then to 100 K, and relaxed it. r²SCAN at 500 eV (PAW, Γ point, dipole correction) then relaxed it for up to 12 steps, towards 0.12 eV/Å. Atoms tagged 0 stayed where the potentials put them, and those tagged 2 moved as one body. The undoped stacks' and crystalline oxides' values were calculated beforehand in the DFT code, with the same PAW files. A threshold shift is the vacuum step of a blank, which is the same stack with a layer of HfO₂, less this stack's.", "check_against_measurements": "This method missed its check: for six elements, differences between mean shifts were 0.32 V off, where 0.25 was allowed and predicting no change gives 0.44. That supports a large change's direction, and not its size. The other quantities are unchecked. No measured shift was compared for Zr.", "limits": "There is no silicon channel, gate metal or fixed charge, and the layer was put at the interface by hand. The potentials have no explicit long-range electrostatics. PET-MAD's energies favour large dipoles more than r²SCAN's do, so it probably exaggerates differences between layers. The slab's free faces can set its gap. The melt's height is fixed by an assumed volume for each oxide, which the added thickness mostly repeats.", "note": "This is one small glass. Its step scatters from glass to glass by 0.6 to 1.2 V, depending on the layer, so only the mean of many is a prediction. A state's shares are as the DFT code divides it among the atoms, and another division would give other shares.", "zero_of_the_shifts": "The blank only adds HfO₂ to HfO₂, which should shift nothing, yet its vacuum step lies 0.26 ± 0.05 V from that of the stack with no layer, for an unknown cause. So the zero of these shifts is unsure by about that much, and those from the blank were mostly more negative than the measured ones.", "threshold_shift_of_all_cells_V": {"mean": -0.437, "standard_error": 0.067, "cells": 128, "mean_from_the_stack_with_no_layer": -0.173}, "r2SCAN": {"vacuum_step_hafnia_less_silica_eV": 0.224, "slab_gap_eV": 2.26, "highest_filled_state_shares": {"O": 0.93, "Si": 0.0, "Hf": 0.04, "Zr": 0.0, "La": 0.03}, "lowest_empty_state_shares": {"O": 0.53, "Si": 0.47, "Hf": 0.0, "Zr": 0.0, "La": 0.0}, "threshold_shift_V": -2.015, "largest_force_left_eV_per_angstrom": 0.088, "dopants": {"La": {"effective_coordination_number": 5.1, "oxygen_bond_angstrom": 2.401, "share_of_its_oxygens_on_Si": 0.21, "share_of_its_oxygens_on_Hf": 0.74}, "Zr": {"effective_coordination_number": 5.04, "oxygen_bond_angstrom": 2.055, "share_of_its_oxygens_on_Si": 0.11, "share_of_its_oxygens_on_Hf": 0.78}}, "Si_O_Si_bridges": 45, "oxygens_on_one_Si": 6, "O_O_bonds": 0}, "structure_from_the_learned_potentials": {"cell_angstrom": [10.5, 10.5, 30.0], "elements": "O O Si O Si O Si O O O O Si O Si O O Si O O O O O O Si O O O O Si O O O Si Si Si O O Si O O Si O Si O O Si Si O O Si O Si Si O Si Si O O O O O O O O O O O Si O O Si Si Hf O O Hf O Hf Hf O O O O O O Hf O Hf O O O O O Hf Hf O Hf Hf O O Hf Hf O O Hf Hf Hf O O Hf O Hf O O O O O O Hf Hf O O O Hf O Hf O O O O O O O O O O O O Hf O O O Hf Hf O O O O Zr Zr O O O Zr Zr O O O La O La O O La O La", "tags": "1110001100010010101011111100111101111010010011000101000010111001101101012222221122122222112122221221112112112121112222121212112111211111211211211111111111111111111111", "positions_angstrom": [[5.579, 1.717, 12.544], [3.864, 5.365, 10.322], [0.643, 5.898, 10.948], [10.055, 2.446, 9.268], [4.059, 4.326, 6.318], [10.076, 6.903, 8.11], [3.423, 5.924, 11.801], [8.196, 1.092, 12.76], [9.13, 8.247, 6.231], [6.52, 6.773, 8.073], [8.006, 0.011, 6.163], [4.236, 8.736, 10.886], [5.602, 4.932, 6.252], [1.937, 6.441, 6.01], [1.222, 7.159, 10.033], [5.473, 0.71, 6.9], [7.612, 7.716, 14.278], [7.048, 4.171, 8.305], [7.613, 7.089, 12.746], [9.766, 10.467, 8.016], [8.996, 0.409, 10.479], [5.476, 8.121, 10.056], [3.196, 9.518, 9.88], [2.837, 0.627, 9.652], [5.041, 3.205, 9.463], [9.865, 6.552, 11.694], [3.003, 5.303, 5.472], [2.064, 6.485, 7.635], [9.357, 0.16, 12.031], [7.259, 3.427, 13.52], [2.36, 3.297, 9.7], [6.543, 7.002, 15.227], [3.913, 1.186, 6.744], [8.653, 7.606, 11.64], [6.602, 3.175, 9.447], [4.726, 9.786, 12.037], [1.807, 5.702, 12.08], [9.46, 9.825, 6.526], [7.315, 2.812, 10.815], [7.665, 1.368, 8.358], [1.809, 9.397, 6.267], [8.046, 7.757, 10.132], [6.841, 5.403, 7.249], [6.835, 9.361, 8.276], [9.306, 9.036, 12.167], [0.869, 2.866, 10.232], [6.793, 7.977, 9.132], [0.389, 10.054, 5.742], [3.007, 0.001, 6.035], [4.311, 0.848, 12.067], [3.948, 2.685, 6.026], [3.648, 4.112, 9.34], [1.074, 7.456, 8.47], [0.328, 6.162, 5.705], [9.141, 1.09, 9.032], [9.542, 6.713, 6.583], [1.485, 2.43, 14.459], [3.537, 4.511, 7.799], [4.003, 1.293, 10.573], [2.944, 1.063, 12.94], [0.3, 4.53, 10.222], [3.166, 1.264, 8.19], [1.465, 8.93, 7.83], [0.924, 2.784, 11.891], [3.575, 7.537, 11.724], [2.218, 7.992, 5.505], [0.279, 0.472, 12.805], [7.086, 2.286, 12.429], [8.254, 5.712, 6.47], [1.383, 1.08, 10.121], [6.946, 0.243, 7.406], [1.387, 1.734, 13.024], [9.793, 8.824, 24.091], [2.789, 2.326, 22.522], [8.038, 4.73, 24.517], [8.041, 0.916, 23.002], [9.787, 2.329, 22.519], [4.54, 0.916, 23.005], [10.325, 1.452, 16.919], [7.916, 6.489, 20.786], [2.789, 7.574, 22.506], [1.041, 9.968, 24.523], [8.261, 0.966, 20.918], [8.044, 9.973, 24.523], [9.791, 5.047, 22.703], [6.291, 8.825, 24.095], [6.289, 10.301, 22.713], [1.042, 6.162, 22.985], [6.043, 6.045, 18.755], [9.824, 10.227, 15.64], [4.537, 9.972, 24.528], [4.271, 1.229, 17.895], [9.796, 7.575, 22.503], [2.791, 3.58, 24.104], [6.29, 3.583, 24.099], [8.038, 2.287, 24.474], [9.867, 7.164, 20.412], [9.789, 3.581, 24.101], [9.792, 10.301, 22.707], [4.389, 6.309, 16.792], [5.029, 10.166, 19.011], [9.36, 8.52, 17.205], [4.542, 2.285, 24.479], [5.169, 3.504, 19.496], [2.655, 5.351, 20.012], [1.041, 0.915, 23.001], [10.021, 3.198, 20.453], [4.567, 8.931, 17.235], [1.04, 7.526, 24.461], [9.799, 10.439, 20.065], [1.041, 4.724, 24.519], [7.947, 5.164, 18.787], [2.472, 9.384, 15.567], [4.605, 8.805, 20.68], [6.291, 5.048, 22.697], [8.043, 7.532, 24.456], [6.286, 2.327, 22.518], [2.792, 5.045, 22.705], [5.973, 7.341, 20.423], [8.041, 6.165, 22.983], [2.185, 6.718, 15.183], [4.542, 4.729, 24.519], [7.975, 3.652, 20.221], [2.79, 8.823, 24.093], [6.418, 8.575, 18.979], [6.148, 7.556, 17.138], [1.036, 2.282, 24.476], [2.673, 7.169, 18.917], [1.42, 3.838, 20.508], [6.636, 0.864, 18.875], [6.293, 7.578, 22.504], [7.057, 4.11, 17.277], [9.861, 5.324, 19.451], [0.69, 1.228, 20.786], [10.075, 10.382, 18.101], [9.937, 2.406, 18.676], [4.544, 7.531, 24.456], [7.229, 9.276, 13.966], [6.44, 2.159, 20.286], [2.79, 10.299, 22.71], [4.376, 6.088, 20.873], [4.74, 1.038, 20.776], [4.541, 6.164, 22.984], [2.804, 7.776, 16.846], [9.081, 8.56, 19.304], [0.709, 7.928, 16.979], [9.104, 7.693, 14.978], [4.134, 5.172, 13.001], [2.572, 8.515, 20.464], [7.763, 0.095, 15.31], [2.953, 4.396, 18.297], [1.723, 1.752, 17.113], [6.101, 1.272, 15.336], [6.829, 3.096, 15.5], [4.904, 4.479, 17.747], [4.781, 3.578, 15.886], [7.435, 9.27, 16.704], [0.589, 8.979, 20.7], [3.543, 0.907, 15.88], [2.832, 10.048, 19.291], [0.74, 8.479, 14.418], [1.232, 6.489, 20.924], [8.581, 2.077, 15.892], [2.703, 1.944, 19.446], [8.227, 6.804, 17.577], [2.91, 4.678, 14.798]]}, "structure_after_r2SCAN": {"cell_angstrom": [10.5, 10.5, 30.0], "elements": "O O Si O Si O Si O O O O Si O Si O O Si O O O O O O Si O O O O Si O O O Si Si Si O O Si O O Si O Si O O Si Si O O Si O Si Si O Si Si O O O O O O O O O O O Si O O Si Si Hf O O Hf O Hf Hf O O O O O O Hf O Hf O O O O O Hf Hf O Hf Hf O O Hf Hf O O Hf Hf Hf O O Hf O Hf O O O O O O Hf Hf O O O Hf O Hf O O O O O O O O O O O O Hf O O O Hf Hf O O O O Zr Zr O O O Zr Zr O O O La O La O O La O La", "tags": "1110001100010010101011111100111101111010010011000101000010111001101101012222221122122222112122221221112112112121112222121212112111211111211211211111111111111111111111", "positions_angstrom": [[5.457, 1.73, 12.512], [3.856, 5.324, 10.334], [0.58, 5.928, 10.961], [10.055, 2.446, 9.268], [4.059, 4.326, 6.318], [10.076, 6.903, 8.11], [3.391, 5.911, 11.798], [8.032, 1.088, 12.736], [9.13, 8.247, 6.231], [6.52, 6.773, 8.073], [8.006, 0.011, 6.163], [4.209, 8.726, 10.858], [5.602, 4.932, 6.252], [1.937, 6.441, 6.01], [1.177, 7.179, 10.038], [5.473, 0.71, 6.9], [7.174, 7.628, 14.246], [7.048, 4.171, 8.305], [7.439, 7.016, 12.706], [9.766, 10.467, 8.016], [8.961, 0.403, 10.472], [5.464, 8.137, 10.03], [3.178, 9.51, 9.842], [2.8, 0.615, 9.64], [5.009, 3.17, 9.41], [9.815, 6.6, 11.739], [3.003, 5.303, 5.472], [2.064, 6.485, 7.635], [9.212, 0.17, 12.052], [7.057, 3.425, 13.563], [2.306, 3.315, 9.659], [6.015, 6.946, 15.122], [3.913, 1.186, 6.744], [8.534, 7.589, 11.685], [6.565, 3.203, 9.459], [4.666, 9.779, 12.007], [1.765, 5.704, 12.061], [9.46, 9.825, 6.526], [7.241, 2.851, 10.843], [7.665, 1.368, 8.358], [1.809, 9.397, 6.267], [8.03, 7.739, 10.136], [6.841, 5.403, 7.249], [6.835, 9.361, 8.276], [9.105, 9.049, 12.23], [0.839, 2.882, 10.223], [6.793, 7.977, 9.132], [0.389, 10.054, 5.742], [3.007, 0.001, 6.035], [4.213, 0.824, 12.066], [3.948, 2.685, 6.026], [3.625, 4.092, 9.337], [1.074, 7.456, 8.47], [0.328, 6.162, 5.705], [9.141, 1.09, 9.032], [9.542, 6.713, 6.583], [1.422, 2.442, 14.389], [3.537, 4.511, 7.799], [3.926, 1.305, 10.577], [2.811, 0.974, 12.894], [0.25, 4.559, 10.226], [3.166, 1.264, 8.19], [1.465, 8.93, 7.83], [0.863, 2.772, 11.862], [3.551, 7.514, 11.666], [2.218, 7.992, 5.505], [0.135, 0.485, 12.812], [6.957, 2.311, 12.446], [8.254, 5.712, 6.47], [1.346, 1.07, 10.09], [6.946, 0.243, 7.406], [1.292, 1.702, 12.987], [9.148, 8.682, 24.089], [2.144, 2.185, 22.52], [7.393, 4.589, 24.516], [7.397, 0.775, 23.0], [9.143, 2.187, 22.517], [3.895, 0.775, 23.004], [9.702, 1.333, 16.978], [7.284, 6.338, 20.778], [2.145, 7.433, 22.504], [0.396, 9.827, 24.521], [7.611, 0.819, 20.931], [7.399, 9.831, 24.521], [9.147, 4.906, 22.701], [5.647, 8.684, 24.093], [5.645, 10.16, 22.711], [0.398, 6.021, 22.984], [5.437, 5.887, 18.732], [9.26, 10.125, 15.654], [3.893, 9.83, 24.526], [3.667, 1.099, 17.896], [9.151, 7.433, 22.501], [2.147, 3.438, 24.102], [5.646, 3.442, 24.097], [7.394, 2.145, 24.473], [9.245, 7.014, 20.431], [9.145, 3.439, 24.099], [9.148, 10.16, 22.705], [3.823, 6.174, 16.729], [4.42, 10.014, 19.016], [8.762, 8.397, 17.224], [3.898, 2.143, 24.477], [4.562, 3.356, 19.49], [2.031, 5.216, 19.989], [0.396, 0.774, 22.999], [9.404, 3.061, 20.467], [4.0, 8.793, 17.228], [0.396, 7.385, 24.459], [9.139, 10.26, 20.112], [0.397, 4.583, 24.517], [7.35, 5.024, 18.794], [1.936, 9.304, 15.592], [3.985, 8.646, 20.666], [5.646, 4.906, 22.696], [7.399, 7.391, 24.455], [5.642, 2.186, 22.516], [2.148, 4.903, 22.703], [5.347, 7.181, 20.402], [7.397, 6.024, 22.982], [1.625, 6.666, 15.193], [3.898, 4.588, 24.517], [7.354, 3.508, 20.216], [2.146, 8.682, 24.091], [5.809, 8.411, 18.96], [5.585, 7.42, 17.086], [0.392, 2.14, 24.474], [2.062, 7.029, 18.91], [0.802, 3.706, 20.489], [6.015, 0.712, 18.891], [5.648, 7.436, 22.503], [6.497, 3.962, 17.276], [9.251, 5.203, 19.45], [0.02, 1.097, 20.758], [9.368, 10.284, 18.149], [9.348, 2.372, 18.652], [3.9, 7.39, 24.455], [6.833, 9.186, 13.881], [5.812, 2.014, 20.298], [2.146, 10.158, 22.708], [3.745, 5.935, 20.864], [4.099, 0.894, 20.763], [3.897, 6.022, 22.982], [2.238, 7.686, 16.871], [8.455, 8.4, 19.323], [0.142, 7.886, 17.012], [8.595, 7.569, 15.062], [4.058, 5.17, 13.019], [1.949, 8.375, 20.473], [7.225, -0.013, 15.293], [2.373, 4.27, 18.277], [1.099, 1.588, 17.066], [5.588, 1.196, 15.256], [6.331, 3.021, 15.475], [4.322, 4.329, 17.753], [4.27, 3.462, 15.871], [6.847, 9.146, 16.658], [-0.033, 8.829, 20.72], [3.011, 0.849, 15.857], [2.201, 9.889, 19.275], [0.216, 8.423, 14.48], [0.613, 6.346, 20.92], [8.031, 1.971, 15.886], [2.064, 1.798, 19.417], [7.613, 6.677, 17.562], [2.601, 4.728, 14.71]]}, "run_times": ["melt and quench of 2 cells with the learned potential PET-MAD, 64 runs (166 atoms): 2,901 to 5,282 s each on 4 vCPUs (AMD EPYC, Intel Xeon).", "r²SCAN relaxation, 128 runs (166 atoms): 140 to 1,942 s each on 16 vCPUs (AMD EPYC, Intel Xeon).", "HSE06 single point, 4 runs (166 atoms): 425 to 568 s each on 16 vCPUs (AMD EPYC)."]}